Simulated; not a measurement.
{"formula": "NaBaVO4", "space_group": "Cmcm", "property": "relaxed structure and formation energy", "method": {"name": "r²SCAN", "program": "dft", "known_error": "On oxides and halides in our tests, it missed measured formation enthalpies by 0.07 eV per atom and volumes by 1% on average. Its competing phases and elements may have used any of our builds. Put on one zero, their energies agreed within 0.13 meV per atom in nine of ten, but about one magnetic run in fifty ended in another state."}, "notes": ["A learned potential took the relaxation's first steps, and DFT finished it. No distortion of lower symmetry was looked for, except any that an order of spins or orbitals brings, so the crystal may be unstable against one.", "The hull is built from a list of measured and predicted phases of these elements, in the same method. Most of those were relaxed by a learned potential and then loosely by DFT, which in a few left the potential's cell as it was.", "In our tests the cohesive energies of 22 transition metals missed by 0.4 eV per atom on average, and a compound carries its elements' errors in proportion.", "A label such as O1 counts that element's sites, in the structure's order.", "The formation energy is relative to bcc Na, bcc Ba, bcc V and O₂ molecules.", "Our list of phases has no other structure of this formula, so none was compared.", "In a chromate or an alkali metal's vanadate, the gap in r²SCAN can be too wide, as four were by 15 to 23% in our tests."], "structure": {"cell": {"a": 6.365, "b": 9.853, "c": 7.632}, "sites": [["Na", "4c", 0, 0.3327, 0.25], ["Ba", "4a", 0, 0, 0], ["V", "4c", 0, 0.6377, 0.25], ["O", "8f", 0, 0.2666, 0.5648], ["O", "8g", 0.2174, 0.5318, 0.25]], "relaxed_in": "r²SCAN", "before_relaxation": {"source": "a calculated one from the Open Quantum Materials Database", "space_group": "Cmcm", "cell": {"a": 6.282, "b": 9.706, "c": 7.601}, "sites": [["Na", "4c", 0, 0.3264, 0.25], ["Ba", "4a", 0, 0, 0], ["V", "4c", 0, 0.6351, 0.25], ["O", "8f", 0, 0.2687, 0.5597], ["O", "8g", 0.2205, 0.5254, 0.25]]}}, "values": {"formation_energy_eV_per_atom": -2.76, "energy_above_hull_meV_per_atom": 80, "cohesive_energy_eV_per_atom": 5.5, "band_gap_eV": 3.8, "gap_is_direct": true, "least_direct_gap_eV": 3.8, "density_g_per_cm3": 3.82, "volume_Å3_per_atom": 17.09, "magnetic_order": "none", "dimensions_of_bonding": 3, "is_polar": false, "nearest_neighbours_Å": {"V–O": 1.7, "Na–O": 2.4, "Ba–O": 2.64}, "neighbours": {"Na": "4 O (2 at 2.40 and 2 at 2.49 Å) [NaO₄, with angles of 70, 102 and 150°]", "Ba": "6 O (4 at 2.64 and 2 at 2.67 Å) [BaO₆ octahedron, angles 86 to 94°]", "V": "4 O (2 at 1.70 and 2 at 1.73 Å) [VO₄ tetrahedron, angles 106 to 113°]", "O1": "1 V at 1.70 Å, 1 Na at 2.49 Å and 1 Ba at 2.67 Å", "O2": "1 V at 1.73 Å, 1 Na at 2.40 Å and 2 Ba at 2.64 Å"}, "shortest_distances_of_other_pairs_Å": {"Na–V": 3.0, "Na–Ba": 3.79, "Ba–Ba": 3.82, "Ba–V": 3.95}, "lowest_mixture_of_other_formulas": [{"formula": "Ba3V2O8", "space_group": "R-3m", "share_of_atoms": 0.619, "formation_energy_eV_per_atom": -3.145, "structure_is_from": "the Materials Project"}, {"formula": "Na3VO4", "space_group": "Pmn2_1", "share_of_atoms": 0.381, "formation_energy_eV_per_atom": -2.343, "structure_is_from": "the Materials Project"}], "energy_above_that_mixture_meV_per_atom": 80}, "notes_on_the_results": {"notes": ["Through its 4 O, Na shares an edge with 1 V, and corners with 6 Ba and 2 V. Through its 6 O, Ba shares edges with 2 Ba, and corners with 6 Na and 6 V. Through its 4 O, V shares an edge with 1 Na, and corners with 2 Na and 6 Ba.", "No moments survive from a start with parallel spins.", "The band gap is direct, at Γ."]}, "run_times": {"relaxation_and_ground_state": ["The learned potential PET-OMat, first guess at the structure, which DFT may not use (14 atoms): 7 s on 4 vCPUs (AMD EPYC).", "r²SCAN single point, 2 runs (14 atoms): 24 s (48 k-points, spin-polarised) and 26 s (160 k-points) on 4 vCPUs (Intel Xeon).", "r²SCAN relaxation (14 atoms, 48 k-points, 6 steps): 25 s on 4 vCPUs (Intel Xeon).", "r²SCAN single point with band energies (14 atoms, 48 k-points, bands at 63 k-points): 9 s on 16 vCPUs (Intel Xeon).", "r²SCAN single point with band energies (14 atoms, 48 k-points, bands at 4 k-points): 11 s on 4 vCPUs (Intel Xeon).", "Together these used 8.6 vCPU-minutes."]}}